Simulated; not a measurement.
{"formula": "Ni2ScAsO6", "space_group": "R3", "property": "dielectric response", "method": {"name": "r²SCAN+U (U = 2.4 eV on Ni) finite displacements for the vibrations and the Born charges, by forces and Berry phases, and HSE06 perturbation theory for the electronic permittivity, at 0 K, in its magnetic order", "program": "dft", "known_error": "In our tests of this method on magnetic insulators in which HSE06 gave a value, most of them with a U, the electronic permittivity was typically 5% from the measured one (12 crystals, whose mean errors reached 10%), and the static one typically 7% (15, many measured at room temperature, whose mean errors reached 21%)."}, "notes": ["Perturbation theory here doesn't take r²SCAN with spin, so the electronic permittivity is HSE06's, on the same structure.", "The indices and the reflectance, at normal incidence, hold well below the gap and above the vibrations, and the polarisability is by Clausius and Mossotti's relation. A single permittivity is a mean over directions, and the single index and the reflectance follow from the mean electronic permittivity. The principal indices are listed lowest first, and the birefringence is their spread.", "Tensors have x along a and y in the plane of a and b, and a Born tensor is that of the atom at its site's listed position, with a row for each direction of the field. An element's sites are numbered in the structure's order.", "The listed frequencies are harmonic, at Γ and transverse, with each degenerate set given once. Stability away from Γ wasn't calculated.", "The static permittivity is for a cell that keeps its shape, so it leaves out any part from a piezoelectric strain.", "The remaining notes are on the crystal's structure and ground state.", "In our tests on oxides of divalent Mn or Ni, the gap in r²SCAN with a U was mostly too narrow, by up to 1.8 eV.", "r²SCAN+U can choose the wrong magnetic order, or give one to a crystal that really has none."], "structure": {"cell": {"a": 5.05, "c": 13.698}, "sites": [["Ni", "3a", 0, 0, 0], ["Ni", "3a", 0, 0, 0.4927], ["Sc", "3a", 0, 0, 0.2032], ["As", "3a", 0, 0, 0.6944], ["O", "9b", 0.0091, 0.3726, 0.4281], ["O", "9b", 0.0506, 0.6727, 0.2722]], "relaxed_in": "r²SCAN+U (U = 2.4 eV on Ni)", "starting_structure": "a calculated one from the Alexandria database"}, "values": {"static_permittivity": 12.8, "electronic_permittivity": 4.26, "ionic_permittivity": 8.53, "refractive_index": 2.06, "principal_refractive_indices": [2.053, 2.069, 2.069], "birefringence": 0.016, "reflectance_below_the_gap": 0.121, "electronic_polarisability_Å3_per_formula_unit": 12.5, "static_permittivity_tensor": [[12.4, 0, 0], [0, 12.4, 0], [0, 0, 13.6]], "electronic_permittivity_tensor": [[4.28, 0, 0], [0, 4.28, 0], [0, 0, 4.21]], "born_charges_e": [{"site": "Ni1", "mean": 1.91, "tensor": [[2.07, -0.02, 0], [0.02, 2.07, 0], [0, 0, 1.6]]}, {"site": "Ni2", "mean": 1.96, "tensor": [[1.87, 0.01, 0], [-0.01, 1.87, 0], [0, 0, 2.16]]}, {"site": "Sc", "mean": 4.13, "tensor": [[4.18, -0.38, 0], [0.38, 4.18, 0], [0, 0, 4.04]]}, {"site": "As", "mean": 4.93, "tensor": [[4.89, 0.35, 0], [-0.35, 4.89, 0], [0, 0, 5.03]]}, {"site": "O1", "mean": -2.14, "tensor": [[-2.24, -0.24, 0.28], [-0.3, -2.05, 0.56], [0.29, 0.61, -2.13]]}, {"site": "O2", "mean": -2.18, "tensor": [[-2.4, 0.29, -0.35], [0.32, -1.99, 0.54], [-0.33, 0.63, -2.14]]}], "infrared_active_frequencies_cm-1": [192, 228, 246, 250, 293, 300, 330, 380, 400, 424, 439, 452, 503, 555, 563, 623, 646, 729], "permittivity_that_each_adds": [0.0, 0.01, 0.16, 0.82, 0.33, 1.84, 0.94, 0.47, 0.06, 0.03, 1.85, 0.75, 0.71, 0.2, 0.14, 0.09, 0.14, 0.0], "other_optical_frequencies_cm-1": [], "highest_polar_longitudinal_frequency_cm-1": 738}, "ground_state": {"method": "r²SCAN+U", "program": "dft", "energy_above_hull_meV_per_atom": 44, "magnetic_order": "ferrimagnetic"}, "notes_on_the_results": {"notes": ["Of the 8.53 that the ions add to the mean permittivity, 1.85 comes from the vibration at 439 cm⁻¹ (kinetic energy 85% O), 1.84 from that at 300 cm⁻¹ (58% O, 23% Sc and 19% Ni) and 0.94 from that at 330 cm⁻¹ (48% O, 24% Ni, 16% Sc and 12% As). The lowest vibration that adds 0.1 or more is at 246 cm⁻¹ (51% Ni, 31% Sc and 17% As), and adds 0.16. The polar vibrations' mean frequency, weighted by what each adds and taken over inverse squares, is 349 cm⁻¹.", "The lowest optical vibration's kinetic energy is 74% Ni and 14% Sc, and the highest one's 99% O.", "For comparison, the crystal was relaxed again and calculated wholly in PBEsol, with a U of 6.2 eV on Ni. Its volume there is the same. Its gap on the k-mesh is then 3.15 eV. That gives a mean electronic permittivity of 4.85 and a static one of 13.9, with the lowest vibration at 188 cm⁻¹. That relaxation, and any run in PBEsol with phonons or Berry phases, count in this record's times, but not in its values.", "The remaining notes are on the crystal's structure and ground state.", "Its opposed Ni moments are equal, as in an antiferromagnet, and it counts as ferrimagnetic only because no symmetry relates their sites."]}, "run_times": {"this_property": ["r²SCAN+U finite-difference Γ-point phonons with their ground state (10 atoms, 98 k-points, spin-polarised): 2.0 min on 16 vCPUs (Intel Xeon).", "r²SCAN+U single point with Berry-phase polarisation, 21 runs (10 atoms, 5×5×5 k-mesh, spin-polarised): 25 to 65 s each on 4 vCPUs (Intel Xeon), summing to 19 min.", "HSE06 single point (10 atoms, 3×3×3 k-mesh, spin-polarised): 17 s on 16 vCPUs (Intel Xeon).", "HSE06 DFPT permittivity and Born charges with their ground state (10 atoms, 3×3×3 k-mesh, further k-points of its own for the field's response, spin-polarised): 3.3 min on 16 vCPUs (Intel Xeon).", "PBEsol+U single point, 2 runs (10 atoms, spin-polarised): 12 s (98 k-points) and 36 s (432 k-points) on 4 vCPUs (Intel Xeon).", "PBEsol+U relaxation (10 atoms, 98 k-points, spin-polarised, 5 steps): 25 s on 4 vCPUs (Intel Xeon).", "PBEsol+U single point with band energies (10 atoms, 432 k-points, bands at 92 k-points, spin-polarised): 19 s on 16 vCPUs (Intel Xeon).", "PBEsol+U single point with band energies, 2 runs (10 atoms, 432 k-points, spin-polarised): 33 s (bands at 15 k-points) and 41 s (bands at 25 k-points) on 4 vCPUs (Intel Xeon).", "PBEsol+U DFPT Γ-point phonons, permittivity and Born charges with their ground state (10 atoms, 98 k-points, further k-points of its own for the field's response, spin-polarised): 23 s on 16 vCPUs (Intel Xeon).", "Together these used 3.1 vCPU-hours."]}}